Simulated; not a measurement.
{"material": "amorphous SiO₂/largely crystalline HfO₂ with an oxide layer of 75% Dy and 25% Ti", "family": "dipole layers between amorphous silica and largely crystalline hafnia", "design": {"dopant": "Dy", "codopant": "Ti", "share": 25}, "added_cations_1e14_per_cm2": {"Dy": 5.44, "Ti": 1.81}, "method": "Learned potentials made this structure. NEP89 quenched the two films, and PET-MAD relaxed them, and then, with every mass set to 25 u, melted the middle of the stack at 5000 K, held it at 3200 K for 4.5 ps, cooled it to 1400 K in 9 ps and then to 100 K, and relaxed it. r²SCAN in our DFT code at 500 eV (PAW, Γ point, dipole correction) then relaxed it for up to 12 steps, towards 0.12 eV/Å. Atoms tagged 0 stayed where the potentials put them, and those tagged 2 moved as one body. The undoped stacks' and crystalline oxides' values were calculated beforehand in our DFT code, with the same PAW files. A threshold shift is the vacuum step of a blank, which is the same stack with a layer of HfO₂, less this stack's. The learned potential is poor for open 4f shells, so it melted Y in place of Dy, and only the DFT relaxation tells the two apart. There Dy is trivalent, with its 4f electrons held in the core, so their levels are left out of the gap.", "check_against_measurements": "This method missed its check: for six elements, differences between mean shifts were 0.32 V off, where 0.25 was allowed and predicting no change gives 0.44. That supports a large change's direction, and not its size. The other quantities are unchecked. Measured with Dy alone, in other stacks: about −0.25 V from a 1 nm cap, of which an unknown share reached the interface (Van Elshocht et al., Journal of Vacuum Science and Technology B 27, 209, 2009). Measured with Ti alone, in other stacks: about +0.25 V for 1 nm of its oxide (Maeng et al., Applied Physics Letters 96, 082905, 2010).", "limits": "There is no silicon channel, gate metal or fixed charge, and the layer was put at the interface by hand. The potentials have no explicit long-range electrostatics. PET-MAD's energies favour large dipoles more than r²SCAN's do, so it probably exaggerates differences between layers. The slab's free faces can set its gap. The melt's height is fixed by an assumed volume for each oxide, which the added thickness mostly repeats.", "note": "This is one small glass. Its step scatters from glass to glass by 0.6 to 1.2 V, depending on the layer, so only the mean of many is a prediction. A state's shares are as our DFT code divides it among the atoms, and another division would give other shares.", "caution": "Some of these results are doubtful; see the notes after them.", "zero_of_the_shifts": "The blank only adds HfO₂ to HfO₂, which should shift nothing, yet its vacuum step lies 0.26 ± 0.05 V from that of the stack with no layer, for an unknown cause. So the zero of these shifts is unsure by about that much, and those from the blank were mostly more negative than the measured ones. This layer's mean shift is negative from the blank and positive from the stack with no layer, so the calculation doesn't show which way it moves a threshold.", "threshold_shift_of_all_cells_V": {"mean": -0.188, "standard_error": 0.069, "cells": 127, "mean_from_the_stack_with_no_layer": 0.077}, "r2SCAN": {"vacuum_step_hafnia_less_silica_eV": -1.303, "slab_gap_eV": 3.146, "highest_filled_state_shares": {"O": 0.96, "Si": 0.0, "Hf": 0.04, "Ti": 0.0, "Dy": 0.0}, "lowest_empty_state_shares": {"O": 0.2, "Si": 0.0, "Hf": 0.03, "Ti": 0.76, "Dy": 0.01}, "threshold_shift_V": 0.569, "largest_force_left_eV_per_angstrom": 0.104, "dopants": {"Dy": {"effective_coordination_number": 5.16, "oxygen_bond_angstrom": 2.248, "share_of_its_oxygens_on_Si": 0.46, "share_of_its_oxygens_on_Hf": 0.62}, "Ti": {"effective_coordination_number": 4.6, "oxygen_bond_angstrom": 1.883, "share_of_its_oxygens_on_Si": 0.44, "share_of_its_oxygens_on_Hf": 0.56}}, "Si_O_Si_bridges": 39, "oxygens_on_one_Si": 18, "O_O_bonds": 0}, "structure_from_the_learned_potentials": {"cell_angstrom": [10.5, 10.5, 29.0], "elements": "O O Si O O O O O O O Si O O O Si Si O O Si Si O O Si Si O O Si O Si Si O Si Si Si Si Si O Si Si O Si O Si O O O O O Si O O O O O O Si O O O O O O O Si O O Si O O O O O O Hf Hf Hf O O O Hf O O O O O Hf O O O Hf Hf Hf O O O Hf O O O O O Hf O O O O O O O Hf O O O O Hf O Hf O O Hf Hf O O O Hf O O O O O Hf O Hf Hf Hf Hf O Hf O O O Hf O Hf O O Ti Dy Dy O O O O O O O Dy Ti Dy O O O Dy O Dy", "tags": "101000101101001011110110100000111000111111111010111100001000001000010111221122212111221111121222212112122121221211111212211122222221111211122221111111111111111111111", "positions_angstrom": [[8.513, 8.483, 10.065], [10.096, 2.97, 6.043], [4.28, 7.474, 13.807], [10.276, 7.886, 8.166], [8.275, 9.634, 7.523], [0.673, 5.413, 7.284], [8.353, 4.482, 10.45], [6.567, 9.819, 5.378], [1.106, 6.467, 9.742], [2.909, 7.65, 14.609], [7.968, 6.648, 6.392], [4.24, 8.136, 12.344], [10.433, 0.871, 7.587], [6.603, 4.826, 8.384], [7.32, 7.88, 11.016], [10.237, 1.318, 6.033], [6.992, 1.838, 11.824], [8.684, 1.727, 13.752], [8.065, 0.815, 12.564], [1.72, 5.183, 10.468], [8.426, 7.992, 5.536], [3.392, 2.754, 11.195], [6.404, 3.283, 12.331], [3.906, 7.888, 7.942], [0.33, 3.34, 14.085], [9.047, 0.356, 5.408], [1.273, 0.52, 8.418], [5.052, 3.951, 6.562], [8.095, 9.594, 5.91], [8.754, 8.41, 8.474], [5.958, 4.184, 11.058], [4.548, 8.907, 10.9], [3.112, 2.838, 9.606], [2.573, 0.771, 5.878], [4.541, 2.48, 7.013], [5.128, 10.182, 6.043], [3.852, 10.32, 11.0], [1.029, 1.892, 13.758], [10.477, 0.811, 11.012], [7.691, 7.417, 12.518], [6.892, 5.016, 9.973], [6.167, 9.015, 10.886], [2.333, 3.613, 18.251], [2.658, 4.392, 9.386], [2.176, 4.979, 15.311], [2.347, 10.496, 7.314], [7.189, 10.136, 13.215], [4.578, 6.407, 7.793], [9.668, 3.634, 10.047], [0.442, 4.229, 10.816], [6.668, 6.556, 10.328], [9.659, 2.08, 10.44], [7.896, 7.128, 7.961], [5.435, 1.147, 6.725], [3.135, 2.264, 6.217], [9.962, 4.317, 7.005], [9.24, 0.058, 11.751], [4.354, 2.448, 8.62], [2.32, 7.533, 7.703], [6.473, 6.124, 6.035], [8.878, 5.3, 6.282], [1.109, 0.936, 5.198], [4.055, 8.238, 9.514], [0.96, 6.769, 8.178], [9.624, 3.639, 8.452], [4.681, 8.892, 6.928], [5.628, 5.337, 7.185], [1.897, 1.888, 9.071], [3.78, 10.468, 5.119], [1.018, 1.303, 12.207], [2.606, 2.305, 14.002], [0.673, 10.384, 9.842], [5.744, 5.598, 21.87], [6.999, 2.096, 23.452], [0.195, 5.602, 19.614], [5.839, 2.136, 19.706], [8.467, 5.6, 22.057], [5.744, 2.097, 21.87], [5.707, 0.348, 23.827], [5.706, 9.116, 19.812], [5.705, 7.353, 23.826], [7.365, 2.957, 18.693], [1.649, 9.854, 18.615], [0.838, 6.872, 18.059], [0.452, 3.849, 23.818], [9.583, 7.349, 22.345], [7.596, 6.525, 16.206], [0.653, 8.482, 16.088], [3.783, 6.808, 17.317], [2.049, 6.872, 16.214], [9.495, 7.268, 17.028], [7.001, 9.095, 23.452], [6.877, 0.305, 19.6], [3.219, 2.099, 22.066], [5.747, 9.094, 21.868], [9.581, 3.849, 22.344], [0.453, 0.348, 23.819], [8.974, 3.695, 16.086], [8.469, 9.098, 22.058], [4.961, 1.649, 17.945], [6.902, 8.016, 18.767], [4.331, 7.351, 22.356], [10.041, 1.075, 17.488], [8.148, 7.347, 23.875], [2.893, 3.849, 23.878], [4.447, 7.34, 20.16], [5.705, 3.851, 23.827], [5.956, 5.667, 18.117], [8.146, 3.849, 23.87], [1.744, 9.098, 23.452], [9.908, 7.318, 20.281], [0.451, 7.348, 23.819], [2.194, 4.872, 19.347], [0.567, 0.717, 14.738], [5.875, 7.594, 17.13], [10.429, 6.038, 15.65], [0.875, 10.452, 16.508], [0.495, 5.593, 21.862], [9.847, 3.9, 20.185], [1.745, 5.596, 23.45], [7.0, 5.599, 23.451], [2.688, 0.821, 16.596], [4.391, 0.366, 20.229], [4.668, 0.535, 14.623], [9.582, 0.35, 22.346], [3.216, 9.101, 22.066], [2.892, 0.349, 23.881], [3.217, 5.6, 22.064], [0.492, 2.097, 21.864], [8.148, 0.347, 23.873], [4.333, 0.35, 22.357], [9.731, 0.239, 20.201], [7.509, 4.545, 17.485], [0.155, 9.085, 19.681], [6.302, 10.048, 14.901], [4.333, 3.851, 22.355], [3.653, 3.948, 17.436], [3.433, 0.346, 18.4], [9.087, 5.656, 18.228], [0.494, 9.094, 21.864], [8.465, 2.098, 22.058], [1.746, 2.098, 23.45], [2.891, 7.349, 23.879], [4.229, 5.608, 19.144], [6.396, 3.798, 15.875], [0.895, 3.723, 17.449], [7.843, 2.816, 14.991], [4.528, 2.375, 15.919], [3.899, 1.158, 12.563], [7.18, 9.153, 16.469], [2.275, 2.171, 19.008], [4.718, 9.29, 17.983], [5.496, 8.065, 14.829], [2.436, 5.603, 11.816], [5.11, 2.992, 13.293], [7.092, 1.262, 15.842], [0.104, 2.064, 19.453], [0.448, 4.3, 15.652], [8.021, 0.236, 17.767], [4.704, 3.843, 20.115], [9.442, 8.995, 18.083], [4.821, 5.927, 13.721], [3.244, 4.388, 13.233], [7.438, 4.032, 13.387], [7.027, 6.139, 14.037]]}, "structure_after_r2SCAN": {"cell_angstrom": [10.5, 10.5, 29.0], "elements": "O O Si O O O O O O O Si O O O Si Si O O Si Si O O Si Si O O Si O Si Si O Si Si Si Si Si O Si Si O Si O Si O O O O O Si O O O O O O Si O O O O O O O Si O O Si O O O O O O Hf Hf Hf O O O Hf O O O O O Hf O O O Hf Hf Hf O O O Hf O O O O O Hf O O O O O O O Hf O O O O Hf O Hf O O Hf Hf O O O Hf O O O O O Hf O Hf Hf Hf Hf O Hf O O O Hf O Hf O O Ti Dy Dy O O O O O O O Dy Ti Dy O O O Dy O Dy", "tags": "101000101101001011110110100000111000111111111010111100001000001000010111221122212111221111121222212112122121221211111212211122222221111211122221111111111111111111111", "positions_angstrom": [[8.556, 8.438, 10.068], [10.096, 2.97, 6.043], [4.218, 7.392, 13.637], [10.276, 7.886, 8.166], [8.275, 9.634, 7.523], [0.673, 5.413, 7.284], [8.308, 4.327, 10.467], [6.567, 9.819, 5.378], [1.084, 6.458, 9.74], [2.857, 7.526, 14.457], [7.968, 6.648, 6.392], [4.187, 8.258, 12.277], [10.433, 0.871, 7.587], [6.603, 4.826, 8.384], [7.372, 7.82, 11.01], [10.237, 1.318, 6.033], [7.067, 1.76, 11.585], [8.615, 1.622, 13.627], [8.051, 0.724, 12.406], [1.687, 5.17, 10.461], [8.426, 7.992, 5.536], [3.323, 2.734, 11.2], [6.364, 3.11, 12.173], [3.906, 7.888, 7.942], [0.26, 3.206, 13.877], [9.047, 0.356, 5.408], [1.273, 0.52, 8.418], [5.052, 3.951, 6.562], [8.095, 9.594, 5.91], [8.754, 8.41, 8.474], [5.868, 4.07, 10.96], [4.598, 8.93, 10.803], [3.099, 2.834, 9.596], [2.573, 0.771, 5.878], [4.541, 2.48, 7.013], [5.128, 10.182, 6.043], [4.016, 10.398, 10.754], [1.013, 1.773, 13.694], [10.524, 0.716, 10.972], [7.739, 7.423, 12.526], [6.879, 4.925, 9.971], [6.208, 8.92, 10.797], [2.274, 3.409, 17.994], [2.643, 4.386, 9.386], [2.091, 4.862, 15.112], [2.347, 10.496, 7.314], [7.115, 10.077, 13.016], [4.578, 6.407, 7.793], [9.667, 3.566, 10.042], [0.414, 4.213, 10.807], [6.733, 6.45, 10.408], [9.737, 2.008, 10.42], [7.896, 7.128, 7.961], [5.435, 1.147, 6.725], [3.135, 2.264, 6.217], [9.962, 4.317, 7.005], [9.289, -0.035, 11.696], [4.354, 2.448, 8.62], [2.32, 7.533, 7.703], [6.473, 6.124, 6.035], [8.878, 5.3, 6.282], [1.109, 0.936, 5.198], [4.037, 8.175, 9.511], [0.96, 6.769, 8.178], [9.624, 3.639, 8.452], [4.681, 8.892, 6.928], [5.628, 5.337, 7.185], [1.879, 1.89, 9.071], [3.78, 10.468, 5.119], [1.121, 1.151, 12.148], [2.566, 2.21, 14.021], [0.725, 10.306, 9.805], [5.661, 5.35, 21.639], [6.916, 1.848, 23.221], [0.111, 5.378, 19.377], [5.752, 1.915, 19.486], [8.384, 5.352, 21.826], [5.662, 1.848, 21.639], [5.624, 0.099, 23.596], [5.648, 8.905, 19.595], [5.622, 7.104, 23.595], [7.27, 2.737, 18.46], [1.554, 9.691, 18.449], [0.752, 6.749, 17.894], [0.369, 3.6, 23.587], [9.501, 7.1, 22.114], [7.519, 6.361, 16.012], [0.562, 8.308, 15.886], [3.699, 6.607, 17.126], [1.966, 6.717, 16.025], [9.388, 7.113, 16.813], [6.918, 8.846, 23.221], [6.803, 0.094, 19.404], [3.137, 1.851, 21.835], [5.665, 8.845, 21.637], [9.499, 3.6, 22.113], [0.37, 0.099, 23.588], [8.884, 3.562, 15.887], [8.386, 8.849, 21.827], [4.897, 1.405, 17.734], [6.848, 7.816, 18.548], [4.248, 7.103, 22.125], [9.95, 0.928, 17.304], [8.066, 7.098, 23.644], [2.811, 3.6, 23.647], [4.373, 7.122, 19.94], [5.623, 3.602, 23.596], [5.885, 5.485, 17.92], [8.064, 3.6, 23.639], [1.661, 8.849, 23.22], [9.795, 7.073, 20.055], [0.369, 7.1, 23.588], [2.13, 4.673, 19.083], [0.48, 0.588, 14.608], [5.79, 7.416, 16.923], [10.336, 5.89, 15.462], [0.768, 10.257, 16.358], [0.412, 5.344, 21.631], [9.781, 3.661, 19.94], [1.662, 5.348, 23.219], [6.918, 5.35, 23.22], [2.598, 0.555, 16.393], [4.306, 0.128, 20.01], [4.549, 0.275, 14.447], [9.5, 0.101, 22.115], [3.134, 8.852, 21.835], [2.81, 0.101, 23.65], [3.135, 5.352, 21.833], [0.409, 1.848, 21.633], [8.066, 0.099, 23.642], [4.25, 0.101, 22.126], [9.654, -0.005, 19.987], [7.434, 4.364, 17.311], [0.064, 8.831, 19.452], [6.241, 9.889, 14.697], [4.251, 3.602, 22.124], [3.593, 3.71, 17.168], [3.359, 0.118, 18.175], [9.018, 5.474, 18.008], [0.411, 8.845, 21.633], [8.382, 1.849, 21.826], [1.663, 1.85, 23.219], [2.809, 7.1, 23.648], [4.161, 5.402, 18.933], [6.294, 3.664, 15.711], [0.831, 3.536, 17.205], [7.722, 2.697, 14.821], [4.507, 2.159, 15.717], [3.723, 0.988, 12.481], [7.123, 9.001, 16.269], [2.227, 1.975, 18.768], [4.646, 9.062, 17.773], [5.446, 7.892, 14.68], [2.39, 5.575, 11.82], [5.11, 2.718, 13.158], [6.925, 1.125, 15.638], [0.083, 1.809, 19.27], [0.371, 4.162, 15.446], [7.931, 0.103, 17.564], [4.618, 3.61, 19.884], [9.376, 8.858, 17.84], [4.778, 5.858, 13.442], [3.255, 4.247, 13.101], [7.351, 3.91, 13.234], [6.973, 6.018, 13.869]]}, "notes_on_the_results": {"known_limit": "Where our DFT code holds a lanthanide's 4f shell in the core, it uses pslibrary's PAW files with an added f projector. That projector was set by agreement with VASP, so a repeat in VASP isn't wholly independent. "}, "run_times": ["melt and quench of 2 cells with the learned potential PET-MAD, 64 runs (165 atoms): 1,990 to 5,839 s each on 4 vCPUs (AMD EPYC, Intel Xeon).", "r²SCAN relaxation in our DFT code, 128 runs (165 atoms): 114 to 1,464 s each on 16 vCPUs (AMD EPYC, Intel Xeon).", "HSE06 single point in our DFT code, 4 runs (165 atoms): 517 to 882 s each on 16 vCPUs (AMD EPYC)."]}